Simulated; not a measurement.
{"formula": "La11Ni4In9", "space_group": "Cmmm", "property": "Bader charges", "method": {"name": "r²SCAN, with Bader's analysis of the density", "program": "our DFT code", "known_error": "In our tests on over 100 crystals, our DFT code's and VASP's mean charges of an element differed by 0.01 e in the median, and by about 0.3 e at most, in perchlorates, where our DFT code's match a calculation with all the electrons."}, "notes": ["Sites are numbered by element in the order of the structure's list, and are given only where an element's atoms differ by 0.05 e or more.", "A Bader charge is not an oxidation state: in a salt it's usually smaller, and in an alloy it also counts how the atoms share the space.", "Our own script averages the atoms' charges, and gives any maximum of the density on a bond between two like atoms of a non-metal or metalloid to those atoms.", "Electrons between the atoms, as in an electride, count as an atom's unless the density has a maximum there."], "structure": {"cell": {"a": 15.075, "b": 22.534, "c": 3.848}, "sites": [["La", "2a", 0, 0, 0], ["La", "4g", 0.3139, 0, 0], ["La", "4i", 0, 0.161, 0], ["La", "4i", 0, 0.3747, 0], ["La", "8p", 0.2476, 0.17, 0], ["Ni", "8q", 0.1569, 0.3977, 0.5], ["In", "2c", 0.5, 0, 0.5], ["In", "8q", 0.1002, 0.2655, 0.5], ["In", "8q", 0.1527, 0.0686, 0.5]], "relaxed_in": "r²SCAN", "starting_structure": "a calculated one from the Materials Project"}, "values": {"mean_charges_e": {"La": 1.21, "Ni": -1.11, "In": -0.98}, "charges_of_unlike_sites_e": {"La1": 1.14, "La2": 1.3, "La3": 1.15, "La4": 1.31, "La5": 1.17, "In1": -0.88, "In2": -1.01, "In3": -0.98}, "mean_basin_volumes_Å3": {"La": 24.9, "Ni": 21.4, "In": 32.6}}, "ground_state": {"method": "r²SCAN", "program": "our DFT code", "energy_above_hull_meV_per_atom": 0, "magnetic_order": "none"}, "run_times": {"this_property": ["Our DFT code, r²SCAN single point with Bader charges (24 atoms, 168 k-points): 58 s on 16 vCPUs (AMD EPYC)."]}}